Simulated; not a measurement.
{"formula": "KIn(C2O4)2·4H2O", "space_group": "I4_1/a", "property": "relaxed structure and formation energy", "method": {"name": "r²SCAN+rVV10", "program": "dft", "known_error": "On molecular and organic crystals with hydrogen in our tests, none with a Hubbard U, it put 14 formation energies 0.1 eV per atom below their measured enthalpies, and made volumes 5% too small, on average. Its competing phases and elements may have used any of our builds. Put on one zero, their energies agreed within 0.13 meV per atom in nine of ten, but about one magnetic run in fifty ended in another state."}, "notes": ["The hull is built from a list of measured and predicted phases of these elements, in the same method. Most of those were relaxed by a learned potential and then loosely by DFT, which in a few left the potential's cell as it was.", "The formation energy leaves out zero-point energy, which matters with so much hydrogen.", "A label such as H1 counts that element's sites, in the structure's order.", "Our list of phases has no other structure of this formula, so none was compared.", "The gap in r²SCAN+rVV10 is typically 20 to 30% too narrow, by our tests."], "caution": "Some of these results are doubtful; see the notes after them.", "structure": {"origin_choice": 2, "cell": {"a": 11.044, "c": 8.723}, "sites": [["K", "4a", 0, 0.25, 0.125], ["In", "4b", 0, 0.25, 0.625], ["H", "16f", 0.0906, 0.011, 0.8646], ["H", "16f", 0.17, 0.5006, 0.988], ["C", "16f", 0.0028, 0.4768, 0.4174], ["O", "16f", 0.0008, 0.0554, 0.6878], ["O", "16f", 0.0095, 0.3654, 0.3997], ["O", "16f", 0.148, 0.4587, 0.0832]], "relaxed_in": "r²SCAN+rVV10", "before_relaxation": {"source": "a measured one from the Crystallography Open Database", "space_group": "I4_1/a", "origin_choice": 2, "cell": {"a": 11.055, "c": 8.973}, "sites": [["K", "4a", 0, 0.25, 0.125], ["In", "4b", 0, 0.25, 0.625], ["H", "16f", 0.087, 0.015, 0.874], ["H", "16f", 0.167, 0.495, 0.99], ["C", "16f", 0.002, 0.477, 0.4196], ["O", "16f", 0.0015, 0.0564, 0.6823], ["O", "16f", 0.0071, 0.3659, 0.4021], ["O", "16f", 0.1439, 0.4594, 0.083]]}}, "values": {"formation_energy_eV_per_atom": -1.299, "energy_above_hull_meV_per_atom": 38, "cohesive_energy_eV_per_atom": 4.66, "band_gap_eV": 4.11, "gap_is_direct": false, "least_direct_gap_eV": 4.14, "density_g_per_cm3": 2.51, "volume_Å3_per_atom": 10.23, "magnetic_order": "none", "dimensions_of_bonding": 3, "is_polar": false, "nearest_neighbours_Å": {"H–O": 0.97, "C–O": 1.24, "In–O": 2.22, "K–O": 2.72}, "neighbours": {"K": "8 O (4 at 2.72 and 4 at 2.85 Å)", "In": "8 O (4 at 2.22 and 4 at 2.35 Å) [InO₈ triangular dodecahedron]", "H1 and H2": "1 O at 0.97 to 0.98 Å, facing 1 O at 1.81 to 1.90 Å (O–H···O 151 to 170°)", "C": "2 O at 1.24 and 1.26 Å (126° apart) and 1 C at 1.53 Å", "O1": "1 C at 1.26 Å and 1 In at 2.22 Å (C–O–In 119°)", "O2": "1 C at 1.24 Å, 1 In at 2.35 Å (C–O–In 116°) and 1 K at 2.72 Å", "O3": "2 H at 0.97 and 0.98 Å (106° apart) and 1 K at 2.85 Å"}, "lowest_mixture_of_other_formulas": [{"formula": "H2O", "space_group": "R-3", "share_of_atoms": 0.462, "formation_energy_eV_per_atom": -1.067, "structure_is_from": "the Materials Project"}, {"formula": "KIn(CO3)2", "space_group": "R-3", "share_of_atoms": 0.385, "formation_energy_eV_per_atom": -1.782, "structure_is_by_analogy": true}, {"formula": "CO2", "space_group": "Pa-3", "share_of_atoms": 0.115, "formation_energy_eV_per_atom": -1.384, "structure_is_from": "the Materials Project"}, {"formula": "C", "share_of_atoms": 0.038}], "energy_above_that_mixture_meV_per_atom": 38}, "measured": ["Measured at an unlisted temperature: a = 11.055 Å and c = 8.973 Å (Audebrand et al., Solid State Sciences 6, 579, 2004; COD 1529097). The relaxed volume is 3.0% smaller. In the measured cell, the relaxed fractional coordinates put every atom but H within 0.06 Å of its measured place, and every H within 0.11 Å. A measured place of H is often rough, above all where it was found with X-rays, which hardly see H and put it too near the atom that it is bonded to.", "Measured: volume 10.54 Å³/atom (diffraction)."], "notes_on_the_results": {"notes": ["DFT reaches this structure both by itself and after a learned potential has taken the relaxation's first steps. No distortion of lower symmetry was looked for, except any that an order of spins or orbitals brings, so the crystal may be unstable against one.", "In a separate calculation of its elastic constants at 0 K, a strain lowered the structure's energy, so it came out mechanically unstable. These values are for it undistorted.", "The formation energy is relative to bcc K, fcc In, H₂ molecules, graphite and O₂ molecules.", "The relaxed crystal is itself among the listed phases, one from the Materials Project, and the Materials Project or the COD lists a sample in its space group.", "No moments survive from a start with parallel spins.", "The band gap is indirect, from the zone-boundary point k = (0.5, 0, 0.5) to the zone-boundary point k = (1, 0, 0). The least direct gap lies at the zone-boundary point k = (0.5, 0, 0.5). Here k is in the reciprocal axes of the conventional cell."]}, "run_times": {"relaxation_and_ground_state": ["The learned potential PET-MAD, first guess at the structure, which DFT may not use (52 atoms): 23 s on 4 vCPUs (AMD EPYC).", "r²SCAN+rVV10 single point, 3 runs (52 atoms): from 12 s (3×3×3 k-mesh, spin-polarised) to 14 s (96 k-points) on 16 vCPUs (AMD EPYC), summing to 39 s.", "r²SCAN+rVV10 relaxation, 2 runs (52 atoms, 3×3×3 k-mesh): 14 s (6 steps) and 15 s (8 steps) on 16 vCPUs (AMD EPYC).", "r²SCAN+rVV10 single point with band energies, 2 runs (52 atoms, 3×3×3 k-mesh): 17 s (bands at 27 k-points) and 18 s (bands at 42 k-points) on 16 vCPUs (AMD EPYC).", "Together these used 29 vCPU-minutes."]}}